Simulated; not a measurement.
{"formula": "MnSe", "space_group": "P6_3mc", "property": "spontaneous polarisation and its reversal", "method": {"name": "r²SCAN, by the Berry phase along a path from a relaxed non-polar structure, at 0 K", "program": "The DFT code, with our own scripts for that structure, the path, the branch and the barrier", "known_error": "In our tests on 22 ferroelectric phases, the polarisation at 0 K was typically 28% from the one measured at finite temperature and usually too high, by half or more in all five with barriers under 5 meV per atom. At worst it was 6.6 times the measured one in SrBi₂Ta₂O₉ and 3.5 times in Sn₂P₂S₆, or 1.9 and 2.3 times other published values, which we took up only after seeing those misses. No measurement tests the barrier or the field."}, "notes": ["The polarisation is the change from the reference, a non-polar structure halfway to the reversed crystal, on the one branch that the Berry phase follows over 7 points of a path from there to the crystal, which are interpolated and not relaxed. It is the charge that this route carries, and one that moves other atoms, or turns whole molecules, can give another size or the opposite sign.", "The reference was relaxed with its symmetry held, and is given with its own axes, origin and order of sites.", "The shifts of the crystal's sites run from the reference to the crystal, and are measured from the mean of the Se atoms.", "The reference is the top of the path. Another route could be easier.", "The ideal field comes from the path's steepest slope of the energy against the polarisation, with the whole crystal turning over at once. Real crystals switch at far lower fields, by moving the walls between domains, if they don't break down first.", "The remaining notes are on the crystal's structure and ground state.", "r²SCAN can choose the wrong magnetic order, or give one to a crystal that really has none."], "caution": "The crystal's structure or ground state is in some doubt; see the notes after the results.", "structure": {"cell": {"a": 4.132, "c": 6.769}, "sites": [["Mn", "2b", "1/3", "2/3", 0], ["Se", "2b", "1/3", "2/3", 0.3745]], "relaxed_in": "r²SCAN", "starting_structure": "a measured one from the Crystallography Open Database"}, "values": {"spontaneous_polarisation_μC_per_cm2": 53.6, "switching_barrier_upper_bound_meV_per_atom": 67.9, "polar_well_depth_upper_bound_meV_per_atom": 67.9, "ideal_switching_field_upper_bound_MV_per_cm": 28.1, "its_components_along_the_axes_μC_per_cm2": {"c": 53.6}, "quanta_between_branches_μC_per_cm2": {"c": 108}, "shifts_along_the_polarisation_Å": {"Mn": 0.85, "Se": 0.0}, "reference_band_gap_eV": 1.32, "reference_energy_above_the_crystal_meV_per_atom": 67.9, "reference_structure": {"space_group": "Cmcm", "cell": {"a": 4.399, "b": 7.738, "c": 5.57}, "sites": [["Mn", "4c", 0, 0.1727, 0.25], ["Se", "4c", 0, 0.8416, 0.25]]}}, "ground_state": {"method": "r²SCAN", "program": "dft", "energy_above_hull_meV_per_atom": 0, "magnetic_order": "antiferromagnetic"}, "notes_on_the_results": {"notes": ["The path has a gap at every point that was calculated.", "The remaining notes are on the crystal's structure and ground state.", "In its magnetic order, a distortion strains the crystal by up to 0.5%, which is averaged out in the structure that is given.", "Without a U, the gap in r²SCAN of a compound with moments on an open d shell can be several times too narrow."]}, "run_times": {"this_property": ["r²SCAN relaxation, 2 runs (8 atoms, spin-polarised): 87 s (48 k-points, 7 steps) and 1.7 min (54 k-points, 15 steps) on 4 vCPUs (Intel Xeon).", "r²SCAN single point (8 atoms, 210 k-points, spin-polarised): 37 s on 4 vCPUs (Intel Xeon).", "r²SCAN single point with band energies (8 atoms, 210 k-points, bands at 89 k-points, spin-polarised): 24 s on 16 vCPUs (Intel Xeon).", "r²SCAN single point with band energies, 3 runs (8 atoms, 210 k-points, spin-polarised): from 29 s (bands at 29 k-points) to 36 s (bands at 27 k-points) on 4 vCPUs (Intel Xeon), summing to 97 s.", "r²SCAN single point with Berry-phase polarisation, 7 runs (8 atoms, 140 k-points, spin-polarised): 66 to 81 s each on 4 vCPUs (Intel Xeon), summing to 8.6 min.", "Together these used 62 vCPU-minutes."]}}